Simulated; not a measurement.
{"formula": "Ta2Au", "space_group": "Fmmm", "property": "Bader charges", "method": {"name": "r²SCAN, with Bader's analysis of the density", "program": "our DFT code", "known_error": "In our tests on over 100 crystals, our DFT code's and VASP's mean charges of an element differed by 0.01 e in the median, and by about 0.3 e at most, in perchlorates, where our DFT code's match a calculation with all the electrons."}, "notes": ["A Bader charge is not an oxidation state: in a salt it's usually smaller, and in an alloy it also counts how the atoms share the space.", "Our own script averages the atoms' charges, and gives any maximum of the density on a bond between two like atoms of a non-metal or metalloid to those atoms.", "Electrons between the atoms, as in an electride, count as an atom's unless the density has a maximum there.", "The values leave out spin–orbit coupling."], "structure": {"cell": {"a": 3.657, "b": 4.302, "c": 13.393}, "sites": [["Ta", "8i", 0, 0, 0.3333], ["Au", "4a", 0, 0, 0]], "relaxed_in": "r²SCAN", "starting_structure": "a calculated one from the Open Quantum Materials Database"}, "values": {"mean_charges_e": {"Ta": 0.47, "Au": -0.95}, "mean_basin_volumes_Å3": {"Ta": 16.4, "Au": 19.9}}, "ground_state": {"method": "r²SCAN", "program": "our DFT code", "energy_above_hull_meV_per_atom": 32, "magnetic_order": "none"}, "run_times": {"this_property": ["Our DFT code, r²SCAN single point with Bader charges (3 atoms, 4,608 k-points): 48 s on 4 vCPUs (Intel Xeon)."]}}